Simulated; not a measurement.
{"material": "Pm-3m HoTl(110) on P-62m Pd₂Si(11-21)", "family": "joints between two conductors", "design": {"substrate": "Pd2Si", "film": "HoTl", "fit": 1}, "method": "One abrupt interface between two stoichiometric slabs in vacuum, at 0 K, with the film strained to the substrate. Indices are on the axes of each space group's standard setting. Each crystal was relaxed beforehand in r²SCAN+rVV10 in VASP. The learned potential PET-MAD ranked its faces and endings, and with D3 chose the arrangement, and but for magnetic metals and some other magnets set the film's thinning and inner displacements and each slab's far face, which DFT holds as they are. r²SCAN+rVV10 in our DFT code (PAW, 480 eV, dipole correction) relaxed up to 6 Å on each side of the interface, and the same atoms of each slab alone, for up to three pairs of endings. The values are those of the pair with the highest work of separation less the cost of its two cuts, which is the potential's less what the bare slabs gain in DFT.", "check_against_measurements": {"summary": "The works were compared with published values for 30 pairs. The 6 pairs of solid elements, whose values rest on estimated surface energies, were 0.27 J/m² off (root mean square), but the 24 of a metal on a carbide, nitride or boride, mostly measured as liquid drops and then raised by 28% (the median by which the solid metals' calculated surface energies exceed their liquids' measured surface tensions), were 1.3 J/m² too high on average, and their differences hardly beat predicting none (1.15 against 1.26 J/m²). The work functions of 41 faces, nearly all of elements, were 0.31 eV off, and 0.11 eV too low on average. Works between other compounds, and the distance, are unchecked. About a fifth of the library was added after this comparison: most of its magnets, ordered alloys and semimetals, every crystal of over 24 atoms, and those with Pr, Nd or a noble gas.", "properties": {"work of separation": {"bar": "missed, with an error in a change of 1.18 J/m², against a bar of 0.45 and 1.44 for predicting no change", "least_change_taken_as_resolved": "1.45 J/m²"}, "contact potential": {"bar": "missed, with an error in a change of 0.41 eV, against a bar of 0.30 and 0.82 for predicting no change", "least_change_taken_as_resolved": "0.45 eV"}}}, "known_limit": "Where our DFT code holds a lanthanide's 4f shell in the core, it uses pslibrary's PAW files with an added f projector. That projector was set by agreement with VASP, so a repeat in VASP isn't wholly independent.", "warnings": ["The 4f electrons of Ho are held in the core, as for a trivalent atom, by pslibrary's PAW files with an added f projector that was set by agreement with VASP.", "Nothing tests how far the two crystals would react in time, or whether this interface could be grown. Other faces, endings or oxygen contents can give very different values."], "caution": "Some of these results are doubtful; see the notes after them.", "substrate": {"formula": "Pd2Si", "space_group": "P-62m", "lattice_lengths_A": [6.466, 6.466, 3.492], "face": "(11-21)", "cells_in_the_ending": 1, "outer_planes_before_relaxing": "Pd₂Si₂, Pd₃ at 0.6 Å, PdSi at 1.2 Å, Pd₂Si₂ at 2.5 Å", "on_the_relaxed_bare_face": "each element's outermost atom lies at a depth of 0.0 Å for Si and 0.0 Å for Pd", "bare_work_function_eV": 5.09}, "film": {"formula": "HoTl", "space_group": "Pm-3m", "lattice_lengths_A": [3.731, 3.731, 3.731], "face": "(110)", "cells_in_the_ending": 1, "outer_planes_before_relaxing": "HoTl, HoTl at 2.6 Å", "on_the_relaxed_bare_face": "each element's outermost atom lies at a depth of 0.0 Å for Tl and 0.1 Å for Ho", "note": "The lattice lengths are the unstrained crystal's, and the bare levels the strained film's.", "bare_work_function_eV": 3.79}, "fit": "8 cells of HoTl(110) on 3 of Pd₂Si(11-21), with [2-21] along [1-100], in 159.9 Å² and 215 atoms; the film is strained by +3.1% and −1.5% in the plane and −1.4% along its normal", "values": {"work_of_separation_J_per_m2": 2.46, "shortest_distance_across_A": 2.69, "contact_potential_eV": -1.3}, "standard_errors": {}, "definitions": {"work_of_separation_J_per_m2": "The energy to part the interface into two relaxed slabs, with the film still strained.", "shortest_distance_across_A": "The shortest distance between an atom of the substrate and one of the film.", "contact_potential_eV": "The film's work function less the substrate's, on the bare faces that join."}, "search": ["the learned potential PET-MAD, with D3's dispersion, relaxed 32 placings, and has a work of separation of 2.54 J/m² for this one", "Pd₂Si ends, before relaxing and in one cell of its face, in Pd₂Si₂, Pd₃ at 0.6 Å, PdSi at 1.2 Å, Pd₂Si₂ at 2.5 Å", "HoTl ends, before relaxing and in one cell of its face, in HoTl, HoTl at 2.6 Å", "the potential has no spin, and was given Y in place of Ho"], "other_endings": [], "bonding": "shortest distance across 2.69 Å (Ho–Pd, the film's atom first); contacts within 1.17 times their covalent radii and 0.7 Å of both atoms' shortest: Ho–Pd 11.9 per nm² at 2.69–3.56 Å, Tl–Pd 8.8 per nm² at 2.77–3.28 Å, Ho–Si 6.3 per nm² at 2.84–3.42 Å, Tl–Si 2.5 per nm² at 2.85–2.92 Å", "structure": {"cell_A": [[8.534, 7.252, 0.0], [-13.511, 7.252, 0.0], [0.0, 0.0, 38.4]], "symbols": "Si Pd Pd Pd Pd Pd Pd Si Si Si Pd Pd Pd Pd Pd Pd Si Si Si Pd Pd Pd Pd Pd Pd Si Si Si Pd Pd Pd Pd Pd Pd Si Si Si Pd Pd Pd Pd Pd Pd Si Si Si Pd Pd Pd Pd Pd Pd Si Si Si Pd Pd Pd Pd Pd Pd Si Si Si Pd Pd Pd Pd Pd Pd Si Si Si Pd Pd Pd Pd Pd Pd Si Si Si Pd Pd Pd Pd Pd Pd Si Si Si Pd Pd Pd Pd Pd Pd Si Si Si Pd Pd Pd Pd Pd Pd Si Si Si Pd Pd Pd Pd Pd Pd Si Si Si Pd Pd Pd Pd Pd Pd Si Si Si Pd Pd Pd Pd Pd Pd Si Si Ho Tl Ho Tl Ho Tl Ho Tl Ho Tl Ho Tl Ho Tl Ho Tl Ho Tl Ho Tl Ho Tl Ho Tl Ho Tl Ho Tl Ho Tl Ho Tl Ho Tl Ho Tl Ho Tl Ho Tl Ho Tl Ho Tl Ho Tl Ho Tl Ho Tl Ho Tl Ho Tl Ho Tl Ho Tl Ho Tl Ho Tl Ho Tl Ho Tl Ho Tl Ho Tl Ho Tl Ho Tl Ho Tl Ho Tl Ho Tl", "substrate_atoms": 135, "positions_from_the_learned_potential_A": [[-4.38, 13.81, 7.56], [-2.87, 12.02, 7.54], [-1.1, 9.95, 8.03], [-5.67, 8.92, 7.98], [-7.89, 7.05, 7.97], [-6.66, 4.5, 8.54], [-3.36, 7.3, 8.54], [-9.23, 5.14, 8.47], [-3.57, 9.94, 8.47], [-0.0, 8.66, 9.73], [-4.6, 14.07, 9.95], [-2.8, 11.94, 10.32], [-0.09, 11.05, 10.4], [-2.35, 9.12, 10.4], [-8.51, 6.57, 10.71], [-5.1, 9.47, 10.72], [-11.03, 7.22, 11.02], [-5.35, 12.05, 11.02], [-1.66, 10.6, 12.18], [-0.07, 8.72, 12.21], [-4.44, 13.87, 12.68], [-10.27, 5.73, 12.73], [-4.0, 11.06, 12.73], [-2.75, 8.52, 13.14], [0.54, 11.32, 13.16], [-5.3, 9.09, 13.24], [-8.16, 6.72, 13.27], [-3.36, 12.58, 14.56], [-1.83, 10.7, 14.74], [-0.07, 8.54, 15.06], [-4.6, 7.69, 15.09], [-6.84, 5.81, 15.04], [-4.67, 10.48, 15.27], [-9.64, 6.18, 15.42], [0.37, 11.1, 15.67], [-2.42, 8.53, 15.71], [-6.2, 7.25, 16.95], [-3.52, 12.53, 17.09], [-1.29, 10.77, 17.61], [1.23, 9.55, 17.35], [-1.14, 7.83, 17.74], [-7.43, 5.17, 17.68], [-3.97, 7.89, 17.85], [-9.83, 5.91, 17.87], [-3.58, 10.14, 17.33], [1.78, 6.55, 7.56], [3.29, 4.77, 7.54], [-8.44, 9.95, 8.03], [0.49, 1.67, 7.98], [6.81, 7.05, 7.97], [-5.48, 11.75, 8.54], [-10.71, 7.3, 8.54], [5.47, 5.14, 8.47], [2.59, 2.69, 8.47], [-7.35, 8.66, 9.73], [1.56, 6.81, 9.95], [3.36, 4.68, 10.32], [-7.44, 11.05, 10.4], [-9.7, 9.12, 10.4], [6.18, 6.57, 10.71], [1.06, 2.21, 10.72], [3.67, 7.22, 11.02], [0.82, 4.8, 11.02], [-9.01, 10.6, 12.18], [-7.41, 8.72, 12.21], [1.73, 6.62, 12.68], [4.43, 5.73, 12.73], [2.17, 3.81, 12.73], [-10.08, 8.52, 13.19], [-6.79, 11.31, 13.17], [0.86, 1.85, 13.28], [6.55, 6.71, 13.27], [2.81, 5.37, 14.49], [-9.15, 10.77, 14.72], [-7.33, 8.62, 15.06], [-12.01, 7.67, 15.11], [-5.71, 13.05, 15.11], [1.62, 3.17, 15.41], [5.04, 6.27, 15.4], [-7.03, 11.07, 15.77], [-9.86, 8.72, 15.79], [8.42, 7.25, 16.96], [2.69, 5.27, 16.91], [-8.83, 10.66, 17.62], [-6.1, 9.64, 17.54], [-8.46, 7.83, 17.58], [-6.28, 12.48, 17.82], [-11.3, 7.9, 17.79], [4.89, 5.84, 17.82], [2.22, 3.1, 17.87], [-5.57, 6.55, 7.56], [-4.05, 4.77, 7.54], [-2.28, 2.7, 8.03], [1.68, 8.92, 7.98], [-0.54, 7.05, 7.97], [0.68, 4.5, 8.54], [3.99, 7.3, 8.54], [-1.88, 5.14, 8.47], [-4.75, 2.69, 8.47], [-1.19, 1.41, 9.73], [-5.79, 6.81, 9.95], [-3.99, 4.68, 10.32], [-1.28, 3.8, 10.4], [5.0, 9.12, 10.4], [-1.17, 6.57, 10.71], [2.24, 9.47, 10.72], [-3.68, 7.22, 11.02], [-6.53, 4.8, 11.02], [-2.85, 3.35, 12.18], [-1.25, 1.47, 12.21], [-5.62, 6.62, 12.68], [-2.92, 5.73, 12.73], [-5.18, 3.81, 12.73], [4.54, 8.49, 13.13], [-0.59, 4.1, 13.12], [2.02, 9.14, 13.31], [-0.81, 6.71, 13.29], [-4.5, 5.33, 14.58], [-2.93, 3.47, 14.54], [-1.18, 1.34, 15.07], [2.64, 7.74, 15.16], [0.49, 5.78, 15.08], [-5.65, 3.27, 15.38], [-2.29, 6.06, 15.55], [-0.76, 3.77, 15.68], [4.81, 8.76, 15.7], [1.07, 7.16, 17.07], [-4.67, 5.3, 17.12], [-2.65, 3.38, 17.26], [-0.07, 2.3, 17.65], [6.14, 7.87, 17.59], [-0.12, 5.11, 17.72], [3.32, 7.77, 17.9], [-2.46, 5.77, 18.05], [-5.01, 2.95, 17.78], [-9.61, 8.9, 30.8], [-7.8, 11.62, 30.86], [-7.17, 9.82, 28.12], [3.28, 3.48, 28.13], [-9.61, 8.91, 25.49], [-7.79, 11.63, 25.49], [-7.17, 9.79, 22.75], [3.26, 3.52, 22.82], [-9.61, 8.93, 20.03], [-7.67, 11.6, 20.18], [2.65, 5.28, 30.8], [4.47, 7.99, 30.86], [5.1, 6.19, 28.12], [2.04, 7.1, 28.13], [2.66, 5.29, 25.49], [4.48, 8.01, 25.49], [5.15, 6.14, 22.86], [2.12, 7.08, 22.79], [2.7, 5.29, 19.89], [4.67, 7.92, 20.33], [7.54, 7.09, 30.8], [0.83, 2.56, 30.86], [-12.06, 8.01, 28.12], [-1.61, 1.66, 28.13], [7.55, 7.1, 25.49], [0.83, 2.57, 25.49], [-12.07, 8.02, 22.89], [-1.6, 1.65, 22.87], [7.76, 7.2, 19.97], [0.86, 2.69, 20.35], [-3.48, 7.09, 30.8], [-1.66, 9.81, 30.86], [-1.03, 8.01, 28.12], [-4.1, 8.91, 28.13], [-3.48, 7.1, 25.49], [-1.65, 9.82, 25.49], [-0.99, 8.02, 22.9], [-4.15, 8.95, 22.89], [-3.45, 7.04, 20.45], [-1.58, 9.62, 20.19], [1.41, 8.9, 30.8], [-5.31, 4.37, 30.86], [-4.68, 2.57, 28.12], [0.79, 10.73, 28.13], [1.41, 8.91, 25.49], [-5.3, 4.38, 25.49], [-4.65, 2.59, 22.81], [0.84, 10.68, 22.9], [1.54, 8.89, 20.03], [-5.37, 4.5, 20.15], [-2.24, 3.46, 30.8], [-0.42, 6.18, 30.86], [0.21, 4.38, 28.12], [-2.85, 5.29, 28.13], [-2.23, 3.47, 25.49], [-0.41, 6.19, 25.49], [0.17, 4.43, 22.87], [-2.89, 5.23, 22.96], [-2.2, 3.47, 19.96], [-0.34, 6.26, 20.33], [-4.72, 10.72, 30.8], [-11.44, 6.18, 30.86], [-2.28, 11.63, 28.12], [-5.34, 12.54, 28.13], [-4.72, 10.72, 25.49], [-11.43, 6.19, 25.49], [-2.29, 11.58, 22.85], [-5.34, 12.53, 22.81], [-4.65, 10.73, 19.94], [-11.38, 6.17, 20.3], [-8.37, 5.28, 30.8], [-6.55, 7.99, 30.86], [-5.92, 6.19, 28.12], [-8.99, 7.1, 28.13], [-8.37, 5.29, 25.49], [-6.54, 8.01, 25.49], [-5.99, 6.23, 22.81], [-9.04, 7.14, 22.84], [-8.44, 5.1, 20.31], [-6.54, 7.93, 19.95]], "relaxed_positions_A": [[-4.38, 13.81, 7.56], [-2.87, 12.02, 7.54], [-1.1, 9.95, 8.03], [-5.67, 8.92, 7.98], [-7.89, 7.05, 7.97], [-6.66, 4.5, 8.54], [-3.36, 7.3, 8.54], [-9.23, 5.14, 8.47], [-3.57, 9.94, 8.47], [-0.0, 8.66, 9.73], [-4.6, 14.07, 9.95], [-2.8, 11.94, 10.32], [-0.09, 11.05, 10.4], [-2.35, 9.12, 10.4], [-8.51, 6.57, 10.71], [-5.1, 9.47, 10.72], [-11.03, 7.22, 11.02], [-5.35, 12.05, 11.02], [-1.66, 10.6, 12.18], [-0.07, 8.72, 12.21], [-4.44, 13.87, 12.68], [-10.27, 5.73, 12.73], [-4.0, 11.06, 12.73], [-2.75, 8.53, 13.14], [0.53, 11.32, 13.17], [-5.31, 9.09, 13.25], [-8.17, 6.74, 13.29], [-3.36, 12.59, 14.55], [-1.82, 10.7, 14.75], [-0.02, 8.54, 15.1], [-4.6, 7.68, 15.11], [-6.86, 5.8, 15.04], [-4.71, 10.5, 15.28], [-9.65, 6.2, 15.43], [0.37, 11.08, 15.68], [-2.38, 8.48, 15.64], [-6.24, 7.26, 16.95], [-3.51, 12.53, 17.06], [-1.25, 10.82, 17.67], [1.25, 9.59, 17.39], [-1.19, 7.86, 17.74], [-7.45, 5.2, 17.68], [-4.04, 7.92, 17.89], [-9.87, 5.94, 17.9], [-3.43, 10.08, 17.22], [1.78, 6.55, 7.56], [3.29, 4.77, 7.54], [-8.44, 9.95, 8.03], [0.49, 1.67, 7.98], [6.81, 7.05, 7.97], [-5.48, 11.75, 8.54], [-10.71, 7.3, 8.54], [5.47, 5.14, 8.47], [2.59, 2.69, 8.47], [-7.35, 8.66, 9.73], [1.56, 6.81, 9.95], [3.36, 4.68, 10.32], [-7.44, 11.05, 10.4], [-9.7, 9.12, 10.4], [6.18, 6.57, 10.71], [1.06, 2.21, 10.72], [3.67, 7.22, 11.02], [0.82, 4.8, 11.02], [-9.01, 10.6, 12.18], [-7.41, 8.72, 12.21], [1.73, 6.62, 12.68], [4.43, 5.73, 12.73], [2.17, 3.81, 12.73], [-10.11, 8.53, 13.19], [-6.8, 11.31, 13.18], [0.86, 1.86, 13.28], [6.53, 6.73, 13.29], [2.82, 5.37, 14.5], [-9.15, 10.75, 14.7], [-7.35, 8.58, 15.07], [-12.01, 7.68, 15.13], [-5.71, 13.06, 15.1], [1.63, 3.19, 15.42], [5.04, 6.22, 15.45], [-7.04, 11.09, 15.75], [-9.86, 8.72, 15.8], [8.4, 7.25, 16.98], [2.68, 5.31, 16.95], [-8.83, 10.69, 17.6], [-6.13, 9.67, 17.5], [-8.48, 7.85, 17.62], [-6.3, 12.49, 17.8], [-11.34, 7.91, 17.81], [4.87, 5.88, 17.9], [2.25, 3.1, 17.85], [-5.57, 6.55, 7.56], [-4.05, 4.77, 7.54], [-2.28, 2.7, 8.03], [1.68, 8.92, 7.98], [-0.54, 7.05, 7.97], [0.68, 4.5, 8.54], [3.99, 7.3, 8.54], [-1.88, 5.14, 8.47], [-4.75, 2.69, 8.47], [-1.19, 1.41, 9.73], [-5.79, 6.81, 9.95], [-3.99, 4.68, 10.32], [-1.28, 3.8, 10.4], [5.0, 9.12, 10.4], [-1.17, 6.57, 10.71], [2.24, 9.47, 10.72], [-3.68, 7.22, 11.02], [-6.53, 4.8, 11.02], [-2.85, 3.35, 12.18], [-1.25, 1.47, 12.21], [-5.62, 6.62, 12.68], [-2.92, 5.73, 12.73], [-5.18, 3.81, 12.73], [4.53, 8.5, 13.12], [-0.59, 4.1, 13.13], [2.01, 9.14, 13.33], [-0.8, 6.7, 13.28], [-4.51, 5.32, 14.58], [-2.93, 3.46, 14.53], [-1.18, 1.35, 15.09], [2.68, 7.73, 15.17], [0.5, 5.79, 15.09], [-5.65, 3.27, 15.39], [-2.29, 6.05, 15.54], [-0.77, 3.78, 15.67], [4.83, 8.74, 15.68], [1.06, 7.19, 17.11], [-4.69, 5.32, 17.1], [-2.66, 3.4, 17.26], [-0.07, 2.33, 17.63], [6.11, 7.9, 17.61], [-0.19, 5.16, 17.72], [3.29, 7.8, 17.97], [-2.5, 5.78, 18.07], [-5.01, 2.99, 17.82], [-9.59, 8.91, 30.71], [-7.77, 11.63, 30.77], [-7.14, 9.83, 28.02], [3.31, 3.48, 28.04], [-9.58, 8.92, 25.4], [-7.76, 11.64, 25.4], [-7.13, 9.79, 22.66], [3.3, 3.46, 22.79], [-9.6, 8.96, 19.99], [-7.67, 11.6, 20.18], [2.68, 5.29, 30.71], [4.5, 8.0, 30.77], [5.13, 6.2, 28.02], [2.07, 7.11, 28.04], [2.69, 5.29, 25.4], [4.51, 8.01, 25.4], [5.14, 6.09, 22.81], [2.13, 7.11, 22.77], [2.65, 5.28, 19.87], [4.61, 7.92, 20.4], [7.57, 7.1, 30.71], [0.86, 2.56, 30.77], [-12.03, 8.01, 28.02], [-1.58, 1.67, 28.04], [7.57, 7.11, 25.4], [0.86, 2.57, 25.4], [-12.06, 8.0, 22.82], [-1.59, 1.64, 22.82], [7.69, 7.18, 19.95], [0.82, 2.65, 20.3], [-3.45, 7.1, 30.71], [-1.63, 9.82, 30.77], [-1.01, 8.01, 28.02], [-4.07, 8.92, 28.04], [-3.45, 7.11, 25.4], [-1.63, 9.83, 25.4], [-0.96, 8.03, 22.85], [-4.12, 8.99, 22.81], [-3.43, 7.11, 20.4], [-1.56, 9.7, 20.24], [1.44, 8.91, 30.71], [-5.28, 4.38, 30.77], [-4.65, 2.57, 28.02], [0.82, 10.74, 28.04], [1.44, 8.92, 25.4], [-5.27, 4.39, 25.4], [-4.63, 2.62, 22.76], [0.86, 10.73, 22.82], [1.52, 8.91, 20.03], [-5.33, 4.51, 20.21], [-2.21, 3.47, 30.71], [-0.39, 6.19, 30.77], [0.24, 4.39, 28.02], [-2.82, 5.3, 28.04], [-2.2, 3.48, 25.4], [-0.38, 6.2, 25.4], [0.23, 4.42, 22.78], [-2.84, 5.26, 22.89], [-2.21, 3.48, 19.91], [-0.35, 6.26, 20.33], [-4.7, 10.73, 30.71], [-11.41, 6.19, 30.77], [-2.25, 11.64, 28.02], [-5.31, 12.55, 28.04], [-4.69, 10.73, 25.4], [-11.4, 6.2, 25.4], [-2.29, 11.57, 22.75], [-5.32, 12.52, 22.75], [-4.61, 10.81, 19.72], [-11.4, 6.24, 20.31], [-8.34, 5.29, 30.71], [-6.52, 8.0, 30.77], [-5.89, 6.2, 28.02], [-8.96, 7.11, 28.04], [-8.34, 5.29, 25.4], [-6.51, 8.01, 25.4], [-5.93, 6.27, 22.77], [-9.0, 7.14, 22.81], [-8.4, 5.24, 20.26], [-6.5, 8.02, 19.94]], "largest_force_eV_per_A": 0.026}, "notes_on_the_results": {"warnings": ["The joined cell has rearranged, moving an atom of Si in Pd₂Si by 1.3 Å, and another search could end elsewhere."]}, "run_times": ["structure search with the learned potential PET-MAD and D3 (215 atoms): 251 s on 16 vCPUs (Intel Xeon).", "r²SCAN+rVV10 relaxation of a slab in our DFT code, 3 runs (80 to 215 atoms): 156 to 1,888 s each on 16 vCPUs (AMD EPYC, Intel Xeon).", "r²SCAN+rVV10 single point of a slab in our DFT code (215 atoms): 399 s on 60 vCPUs (AMD EPYC).", "r²SCAN+rVV10 single point of a slab in our DFT code, 2 runs (80 to 135 atoms): 111 to 200 s each on 16 vCPUs (AMD EPYC, Intel Xeon)."]}